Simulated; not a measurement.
{"formula": "Ba3Y2O6", "space_group": "I4/mmm", "property": "electric field gradients and quadrupole couplings", "method": {"name": "r²SCAN", "program": "dft", "known_error": "In our tests on 74 crystals, 83 quadrupole couplings of various elements lay typically 10% from the measured ones, and within 25% four times in five, though small ones can be far off."}, "notes": ["The gradients are for atoms at rest. Vzz is the tensor's principal value of largest size. A coupling is the size of eQVzz/h, for the isotope's tabulated quadrupole moment Q (Stone, IAEA, INDC(NDS)-0833, 2021). A site's number counts its element's sites in the structure's order.", "The remaining notes are on the crystal's structure and ground state.", "The gap in r²SCAN is typically 20 to 30% too narrow, by our tests."], "caution": "The crystal's structure or ground state is in some doubt; see the notes after the results.", "structure": {"cell": {"a": 4.374, "c": 21.475}, "sites": [["Ba", "2a", 0, 0, 0], ["Ba", "4e", 0, 0, 0.1828], ["Y", "4e", 0, 0, 0.3987], ["O", "4e", 0, 0, 0.3001], ["O", "8g", 0, 0.5, 0.0826]], "relaxed_in": "r²SCAN", "starting_structure": "a calculated one from the Materials Project"}, "values": {"sites": {"Ba1": {"Vzz_1e21_V_per_m2": -7.9, "asymmetry": 0.0, "isotope": "137Ba", "quadrupole_coupling_size_MHz": 45.1, "highest_NQR_line_MHz": 22.5}, "Ba2": {"Vzz_1e21_V_per_m2": -14.7, "asymmetry": 0.0, "isotope": "137Ba", "quadrupole_coupling_size_MHz": 84.1, "highest_NQR_line_MHz": 42.0}, "Y": {"Vzz_1e21_V_per_m2": 15.4, "asymmetry": 0.0}, "O1": {"Vzz_1e21_V_per_m2": -3.57, "asymmetry": 0.0, "Vzz_axis": "along c (towards a neighbouring Y)", "isotope": "17O", "quadrupole_coupling_size_MHz": 2.21, "highest_NQR_line_MHz": 0.664}, "O2": {"Vzz_1e21_V_per_m2": 2.73, "asymmetry": 0.6, "Vzz_axis": "along c", "isotope": "17O", "quadrupole_coupling_size_MHz": 1.69, "highest_NQR_line_MHz": 0.478}}}, "ground_state": {"method": "r²SCAN", "program": "dft", "energy_above_hull_meV_per_atom": 48, "magnetic_order": "none"}, "notes_on_the_results": {"notes": ["By Löwdin's projections, O1's p orbital along the axis of Vzz holds 1.67 electrons, and the two across it 1.65 each on average; O2's p orbital along the axis of Vzz holds 1.65 electrons, and the two across it 1.68 each on average. These counts move charge from anions to cations, so they compare only between sites with like neighbours, and to about 0.03 electron. In our tests an imbalance of under 0.2 electron followed the gradient poorly.", "The remaining notes are on the crystal's structure and ground state.", "Learned potentials relaxed some other structures of this formula and put them higher, and DFT didn't calculate them, so one may still be lower."]}, "run_times": {"this_property": ["r²SCAN single point with electric field gradients (11 atoms, 243 k-points): 7 s on 4 vCPUs (AMD EPYC).", "r²SCAN single point (11 atoms, 243 k-points): 9 s on 4 vCPUs (AMD EPYC).", "Together these used 64 vCPU-seconds."]}}